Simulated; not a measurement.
{"formula": "Ag2MgGeS4", "space_group": "I-4", "property": "self-trapping of a carrier as a small polaron", "of": {"carrier": "electron"}, "method": {"name": "r²SCAN supercell at one k-point, searched from several distortions in PBEsol, with the carrier's self-interaction avoided by taking its energy from an orbital of the distorted, neutral cell and its forces from a run with a twentieth of it, and corrected for the cell's size", "program": "VASP 6.6.1, with our DFT code for the permittivities, and pydefect 0.10.1 for the correction", "known_error": "In 34 cases in oxides and halides, of which only three were free holes, it agreed with measurement on whether a carrier traps itself."}, "notes": ["A starting distortion around a single atom was calculated for Ge and Ag, and for no other element.", "The remaining notes are on the crystal's structure and ground state.", "r²SCAN puts Cu's and Ag's filled d levels too high, so such a compound's gap is typically 0.6 to 1.1 eV too narrow, and can close."], "structure": {"cell": {"a": 5.754, "c": 10.812}, "sites": [["Ag", "2a", 0, 0, 0], ["Ag", "2c", 0, 0.5, 0.25], ["Mg", "2b", 0, 0, 0.5], ["Ge", "2d", 0, 0.5, 0.75], ["S", "8g", 0.217, 0.2689, 0.6314]], "relaxed_in": "r²SCAN", "starting_structure": "a calculated one, made by putting other elements into a structure from the Materials Project or the Crystallography Open Database and relaxing it with the learned potential PET-OMat"}, "values": {"trapping_energy_eV": 0.0}, "ground_state": {"method": "r²SCAN", "program": "our DFT code", "energy_above_hull_meV_per_atom": 3, "magnetic_order": "none"}, "notes_on_the_results": {"notes": ["The supercell has 48 atoms, and its images lie 10.6 Å apart. In that cell, at one mean-value k-point, away from Γ, VASP relaxed three starting distortions with PBEsol, and then with r²SCAN the lowest that stayed localised and the likeliest that didn't. In r²SCAN, at that k-point, the undistorted cell's lowest empty orbital is 51% on S, 35% on Ge and 13% on Ag, counting only what lies within spheres about the atoms, which would miss much of it if it is s-like. The electron's level is the energy of the lowest empty orbital of the distorted, neutral cell.", "A localised electron is only metastable, and costs 0.29 eV more than a free one at the conduction-band bottom. So the trapping energy is given as 0. Its level lies 0.31 eV below that edge, and the distortion costs 0.60 eV.", "27% of its orbital is on one Ge, with 50% in all on four S nearby. The Ge's 4 bonds to S, of 2.23 Å, lengthen by 0.14 Å.", "These energies already include pydefect's correction for the cell's small size, mostly for the ions' polarisation beyond it. It lowers the electron's energy by 0.09 eV and deepens its level by 0.19 eV, but those parts depend on the supercell, and only the totals belong to the crystal. The correction uses a high-frequency permittivity of 5.5 to 5.8 by axis, and a static permittivity of 7.9 to 8.3 by axis."]}, "run_times": {"this_property": ["Our DFT code, r²SCAN single point (8 atoms, 4×4×4 k-mesh): 7 s on 4 vCPUs (AMD EPYC).", "Our DFT code, r²SCAN DFPT Γ-point phonons, permittivity and Born charges with their ground state (8 atoms, 75 k-points, further k-points of its own for the field's response): 33 s on 16 vCPUs (AMD EPYC).", "pydefect, finite-size charge corrections, 3 runs: 2 to 3 s each on 4 vCPUs (Intel Xeon), summing to 8 s."]}}